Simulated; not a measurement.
{"formula": "Nd2Fe2O3Se2", "space_group": "I4/mmm", "property": "effective masses", "method": {"name": "r²SCAN without spin–orbit coupling or phonons, as the bare bands' conductivity masses, averaged over each edge's carriers at 300 K", "program": "Our DFT code and BoltzTraP2 26.3.1", "known_error": "We have no test on magnets or on bands as narrow as its electrons' and holes', whose masses depend strongly on the functional, and whose real carriers often hop as small polarons."}, "notes": ["A carrier's mass is the harmonic mean over directions.", "The distance to the next band is the least at one k-point, among the states within 0.1 eV of the edge.", "The masses are averaged over magnetic domains.", "Real 4f levels, which are left out, can lie within the gap, and then take the place of a band edge.", "The moments are held in their order, which a real crystal may have lost at 300 K. Another order, even of nearly the same energy, can halve or double a heavy mass.", "Values are capped at 50 mₑ. A heavier mass is only rough, and the interpolation's noise can make it far too light.", "The magnetic cell is 4 times as large as the crystal's primitive cell. That folds the bands, so the next band can be the same one, brought from another wavevector.", "The remaining notes are on the crystal's structure and ground state.", "Nd is calculated as trivalent, with its 4f electrons held in the core, so their moment and levels are left out. Its PAW file is pslibrary's, regenerated with an added f projector that was set by agreement with VASP.", "r²SCAN can choose the wrong magnetic order, or give one to a crystal that really has none.", "r²SCAN puts the magnetic metals Cr, Fe and Co too low in energy beside many of their compounds, so this crystal's energy above the hull may be too high."], "caution": "Some of these results are doubtful; see the notes after them.", "structure": {"cell": {"a": 4.021, "c": 18.731}, "sites": [["Nd", "4e", 0, 0, 0.1863], ["Fe", "4c", 0, 0.5, 0], ["O", "2a", 0, 0, 0], ["O", "4d", 0, 0.5, 0.25], ["Se", "4e", 0, 0, 0.403]], "relaxed_in": "r²SCAN", "starting_structure": "a calculated one from the Materials Project"}, "values": {"electron_mass_mₑ": 25, "electron_masses_by_direction_mₑ": {"in the ab plane": 17, "along c": "over 50"}, "electron_density_of_states_mass_mₑ": 11, "effective_density_of_conduction_states_at_300_K_per_cm3": 8.6e+20, "distance_to_the_next_conduction_band_of_its_spin_eV": 0.42, "hole_mass_mₑ": 5.5, "hole_masses_by_direction_mₑ": {"in the ab plane": 3.7, "along c": "over 50"}, "hole_density_of_states_mass_mₑ": 6.5, "effective_density_of_valence_states_at_300_K_per_cm3": 4.2e+20, "distance_to_the_next_valence_band_of_its_spin_eV": 0.18}, "ground_state": {"method": "r²SCAN", "program": "our DFT code", "energy_above_hull_meV_per_atom": 47, "magnetic_order_without_4f_moments": "antiferromagnetic"}, "notes_on_the_results": {"notes": ["Electrons: 17.4 mₑ in the ab plane and 160 along c, with a harmonic mean of 24.7. Their density-of-states mass, with all bands and valleys, is 10.5 mₑ. At the edge's own wavevector, the next band of its spin lies 0.55 eV higher. Among the states within 0.1 eV of the edge, that vertical distance falls to about 0.42 eV.", "Holes: 3.68 mₑ in the ab plane and 6100 along c, with a harmonic mean of 5.52. Their density-of-states mass, with all bands and valleys, is 6.52 mₑ. At the edge's own wavevector, the next band of its spin lies 0.27 eV lower. Among the states within 0.1 eV of the edge, that vertical distance falls to about 0.18 eV.", "HSE06 puts a band edge in another valley, so the masses may differ from these.", "The gap of these bands, 0.60 eV, is well under HSE06's, 2.89, but HSE06 can overstate the gaps of such compounds, so either may be the nearer.", "The remaining notes are on the crystal's structure and ground state.", "Without a U, the gap in r²SCAN of a compound with moments on an open d shell can be several times too narrow."]}, "run_times": {"this_property": ["Our DFT code, r²SCAN single point with band energies, 5 runs (36 atoms, 98 k-points, spin-polarised): from 76 s (bands at 33 k-points) to 4.7 min (bands at 320 k-points) on 16 vCPUs (AMD EPYC), summing to 14 min.", "BoltzTraP2, band interpolation and Boltzmann transport (36 atoms, 12 bands, 227 irreducible k-points): 4 s on 4 vCPUs (AMD EPYC).", "Together these used 3.9 vCPU-hours."]}}